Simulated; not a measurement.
{"formula": "Li8Ta2O9", "space_group": "P-1", "property": "point defect", "of": {"defect": "interstitial O"}, "method": {"name": "r²SCAN supercell at one k-point, searched from several starting structures in PBEsol, relaxed in VASP, given its energies by single points in our DFT code, corrected for its size, and set against HSE06's band edges", "program": "VASP 6.6.1 for the supercells' structures, with our DFT code for their energies, our DFT code for the band edges and the permittivity, and pydefect 0.10.1 for the correction", "known_error": "This sort of defect wasn't checked systematically, but donors' levels deeper than 0.1 eV were 0.4 eV from measured ones on average, and anion vacancies' 0.6 eV; formation energies were 0.5 eV off for Schottky and Frenkel pairs, nearly all in halides, and a like calculation of neutral oxygen vacancies was 0.8 eV off. All those tests but the oxygen vacancies' had VASP's energies for the supercells, and not our DFT code's. The cells weren't relaxed again in our DFT code, which would usually change the energies only slightly. A capture's relaxation and emission peak are more sensitive to that."}, "notes": ["Charges from +2 to −2 were calculated, in a supercell of 152 atoms whose images lie 8.8 Å apart. There, at one mean-value k-point, away from Γ, VASP relaxed 18 defect structures with PBEsol, and then, with r²SCAN, the best at each charge that the defect held. A relaxation stops, often at its first step in the second functional, once it is predicted to gain under 4 meV more in the first or 8 meV in the second, and that gain is counted. One that runs out of steps may have up to 50 meV left. The size correction (after Kumagai and Oba) uses a static permittivity of 15.5 to 18.0 by axis.", "The remaining notes are on the crystal's structure and ground state.", "In a wide-gap oxide of Ti, V, Nb, Ta, Mo or W, the gap in r²SCAN is typically 0 to 15% below the measured edge of absorption, by our tests."], "caution": "Some of these results are doubtful; see the notes after them.", "values": {"host_band_gap_eV": 5.57, "stable_charges": [2, 1, 0, -1, -2], "transition_levels": [{"charges": "+2/+1", "above_valence_band_eV": 0.77, "below_conduction_band_eV": 4.79}, {"charges": "+1/0", "above_valence_band_eV": 1.51, "below_conduction_band_eV": 4.05}, {"charges": "0/-1", "above_valence_band_eV": 1.62, "below_conduction_band_eV": 3.94}, {"charges": "-1/-2", "above_valence_band_eV": 2.5, "below_conduction_band_eV": 3.06}], "formation_energy_with_fermi_level_at_valence_band_top_eV": {"+2": 0.21, "+1": 0.98, "0": 2.49, "-1": 4.12, "-2": 6.62}, "formation_energy_with_fermi_level_in_mid_gap_eV": 1.06, "growth_for_these_energies": {"favours_the_defect": "most", "chemical_potentials_from_elements_at_0_K_eV": {"O": -1.1}, "in_equilibrium_with": ["O₂ gas at 1000 K and 1 bar"]}, "opposite_growth": {"chemical_potentials_from_elements_at_0_K_eV": {"O": -5.18}, "in_equilibrium_with": ["elemental Ta", "solid Li₂O from the Materials Project"], "adds_to_formation_energy_eV": 4.08}, "unpaired_electrons": {"+2": 0, "+1": 1, "0": 0, "-1": 1, "-2": 0}, "capture_of_a_carrier": {"charge_before": -1, "captures": "electron", "zero_phonon_line_eV": 3.06, "relaxation_energy_eV": 1.58, "mean_phonon_energy_meV": 65, "huang_rhys_factor": 24.4, "classical_barrier_to_nonradiative_capture_eV": 0.35, "emission_peak_if_radiative_eV": 1.48, "emission_width_at_300_K_eV": 0.82}}, "structure": {"cell": {"a": 5.846, "b": 8.753, "c": 15.172, "alpha": 87.21, "beta": 79.21, "gamma": 70.63}, "sites": [["Li", "2i", 0.0259, 0.1259, 0.0415], ["Li", "2i", 0.0695, 0.6217, 0.4637], ["Li", "2i", 0.0909, 0.878, 0.7354], ["Li", "2i", 0.0976, 0.4095, 0.1404], ["Li", "2i", 0.1726, 0.6242, 0.237], ["Li", "2i", 0.1753, 0.8704, 0.5369], ["Li", "2i", 0.2061, 0.3729, 0.9603], ["Li", "2i", 0.242, 0.9095, 0.3479], ["Li", "2i", 0.287, 0.6269, 0.0493], ["Li", "2i", 0.2897, 0.3757, 0.764], ["Li", "2i", 0.3292, 0.1295, 0.4459], ["Li", "2i", 0.3716, 0.8388, 0.1587], ["Li", "2i", 0.4188, 0.379, 0.5219], ["Li", "2i", 0.4405, 0.877, 0.9794], ["Li", "2i", 0.4481, 0.1237, 0.2623], ["Li", "2i", 0.4727, 0.6602, 0.6468], ["Ta", "2i", 0.0077, 0.375, 0.3487], ["Ta", "2i", 0.1403, 0.1231, 0.8558], ["Ta", "2i", 0.2427, 0.129, 0.6391], ["Ta", "2i", 0.391, 0.6254, 0.8543], ["O", "2i", 0.0223, 0.355, 0.857], ["O", "2i", 0.0361, 0.1384, 0.5549], ["O", "2i", 0.0408, 0.874, 0.2524], ["O", "2i", 0.1021, 0.3766, 0.6591], ["O", "2i", 0.1005, 0.6351, 0.9401], ["O", "2i", 0.1304, 0.1434, 0.3433], ["O", "2i", 0.1459, 0.8889, 0.0632], ["O", "2i", 0.194, 0.6238, 0.7496], ["O", "2i", 0.205, 0.3852, 0.4359], ["O", "2i", 0.2641, 0.8733, 0.8414], ["O", "2i", 0.277, 0.6128, 0.5605], ["O", "2i", 0.3088, 0.3724, 0.247], ["O", "2i", 0.3413, 0.1117, 0.9426], ["O", "2i", 0.3591, 0.8968, 0.6425], ["O", "2i", 0.4217, 0.1255, 0.7501], ["O", "2i", 0.4231, 0.3627, 0.0569], ["O", "2i", 0.4753, 0.8556, 0.441], ["O", "2i", 0.4886, 0.6056, 0.1559]], "relaxed_in": "r²SCAN", "starting_structure": "a guess, made by putting other elements into another crystal's structure, and relaxing or resizing it with learned potentials"}, "ground_state": {"method": "r²SCAN", "program": "our DFT code", "energy_above_hull_meV_per_atom": 0, "magnetic_order": "none"}, "notes_on_the_results": {"notes": ["Aligned by the mean electrostatic potential, HSE06's valence-band top lies 0.77 eV below r²SCAN's, and its conduction-band bottom 0.31 eV above r²SCAN's, whose gap is 4.49 eV with the supercell's settings. These values leave out spin–orbit coupling, which narrows the ground state's gap by 0.03 eV. Unless it is said below, a deep level stays put while those edges move, so its depth changes by that edge's shift.", "The formation energies and levels are from single points in our DFT code with r²SCAN, at the same k-point, on the structures that VASP relaxed: the perfect cell's and the defect's at charges of +2, +1, 0, −1 and −2. The elements' energies are our DFT code's too, as the chemical potentials are. The structures, the spins, the orbitals that decide which states count and the relaxation that follows a capture are VASP's. So are r²SCAN's own gap and band edges above, and the energy by which the perfect crystal traps a carrier, which therefore compares only roughly with the energies here.", "At a charge of −2, it has 6 Li at 1.85 to 1.89 Å. At a charge of −1, with one unpaired electron and 84% of the atoms' spin on one O, it has 6 Li at 1.97 to 2.14 Å. At a charge of 0, it has 1 O at 1.54 Å and 2 Li at 1.83 to 1.87 Å. At a charge of +1, with one unpaired electron and 58% of the atoms' spin on one O, it has 1 O at 1.39 Å. At a charge of +2, it has 2 O at 1.49 to 1.52 Å.", "From its element at 0 K, whatever else that would form, it costs 1.10 eV less.", "At a charge of −1 the defect can capture an electron from the conduction-band bottom, which frees 3.06 eV. The atoms then move, by 1.9 amu^½ Å in mass-weighted distance, and give 1.58 eV to phonons, so the emission peaks at 1.48 eV. Of that relaxation, 0.37 eV is the correction for the cell's size, mostly for the ions' polarisation beyond it. The motion and its forces are only those within the cell. By the forces that set off that motion, the phonons' mean energy is 65 meV, and so the Huang–Rhys factor is 24. That makes the band 0.75 eV wide at half its height in the cold, and 0.82 eV at 300 K. The two states' parabolas cross 0.35 eV up, which is the classical barrier to capture without light. Any error in HSE06's gap passes into these energies. Stiff modes rule the phonons' mean energy, so the Huang–Rhys factor is a lower bound. The electron is taken from its band's edge, though by this method it first traps itself in this crystal, by 0.37 eV, which would lower the zero-phonon line by as much. In our tests in GaN, this method's emission peaks were 0.15 to 0.9 eV too low.", "O₂ is taken as no richer than at 1000 K and 1 bar, and all else is at 0 K. With the Fermi level less than 2.25 eV below the conduction-band bottom its energy is below zero, so it would form until it had pushed the Fermi level back.", "By this method, the last hole at a charge of +2 is bound hardly more deeply, if at all, than one that traps itself in the perfect crystal, which gains 0.93 eV with its self-interaction avoided. So it may belong or pass to the host, and that charge may not be stable. The charge 0 is stable by only 0.06 eV, which is within this method's error, so it may not be stable at all. Each charge's spin was chosen at a k-point that splits degenerate levels, and in PBEsol unless another came close there, so a higher one may be the true one. Only its likeliest places were calculated, so a lower one may have been missed. Only the nearest neighbours are listed, so longer bonds may be left out. In such a compound of Ta, HSE06's gap may be too wide as well as too narrow, and the levels' depths err with it. The edges' error also passes into the formation energies of charged states, and of those with a shallow or localised carrier."]}, "run_times": {"this_property": ["Our DFT code, r²SCAN single point (76 atoms, 16 k-points): 16 s on 16 vCPUs (AMD EPYC).", "Our DFT code, r²SCAN single point, 6 runs (1 k-point): from 58 s (152 atoms) to 3.1 min (153 atoms) on 4 vCPUs (Intel Xeon), summing to 11 min.", "Our DFT code, HSE06 single point with band energies (76 atoms, 12 k-points, bands at 6 k-points): 6.6 min on 32 vCPUs (AMD EPYC).", "Our DFT code, r²SCAN single point with band energies (76 atoms, 30 k-points, bands at 4 k-points): 20 s on 16 vCPUs (AMD EPYC).", "Our DFT code, r²SCAN DFPT Γ-point phonons, permittivity and Born charges with their ground state (76 atoms, 16 k-points, further k-points of its own for the field's response): 7.3 min on 16 vCPUs (AMD EPYC).", "pydefect, finite-size charge corrections, 17 runs: 2 to 4 s each on 4 vCPUs (AMD EPYC), summing to 52 s.", "Its runs, timed or not, include those on the perfect crystal, and any on an element, but not those behind its hull of competing phases."]}}